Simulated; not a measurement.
{"material": "HfO2 with Ce on 6.25% of the cation sites, as a (001) film at -2% biaxial strain", "wanted": "its permittivity, stiffness and piezoelectric constants", "series": ["Fluorite oxides with 2 Ce on cation sites, in a cell of 32 formula units, as a (001) film at -2% strain: the host changes", "HfO2 with 2 X on cation sites, in a cell of 32 formula units, as a (001) film at -2% strain: the element X changes", "HfO2 with 2 Ce on cation sites, in a cell of 32 formula units, as a (001) film: the strain changes", "HfO2 with n Ce on cation sites, in a cell of 32 formula units, as a (001) film at -2% strain: the number n changes"], "method": "Plane-wave PAW DFT in our DFT code, at 0 K, in a neutral periodic cell of 32 formula units, Hf30Ce2O64, with a smooth cutoff centred at 570 eV (510 in HSE06). Structures were searched with the learned potential PET-MAD, and relaxed on the forces of r²SCAN+rVV10. The cations are in one fixed quasi-random arrangement. The search for the tetragonal phase leans against forms in which Hf and Zr lose their eighth bond, so such a form can lie lower. The film is a bulk cell with no surfaces, whose plane is held at this strain from the same composition's stress-free polar phase (positive is tensile). It can stretch and shear out of that plane. The other phases are clamped to that plane, each in the lowest of the orientations that fit it best. One that wasn't found may last in an orientation that fits less well. Values in r²SCAN, PBEsol and LDA are each relaxed again in that functional, on its own lattice. Gaps are between the last filled and the first empty level on four k-points that include Γ, after a search for lower electronic states, and HSE06's are on the r²SCAN+rVV10 structures. Optical permittivities and Born charges are by perturbation theory, on k-points that our DFT code refines. The ions' harmonic response, the stiffness and the Berry phases are by finite differences on the k-point (¼, ¼, ¼).", "definitions": "Permittivities are relative and at fixed strain, stiffnesses are at fixed field, and piezoelectric constants are the proper ones. All are those of one domain, with no part from moving walls, hopping defects or a change of phase. Axes 1, 2 and 3 are x, y and z, which lie along or near each cell's a, b and c. In the polar phase a is the long axis, and c points along the polarisation as counted from the fluorite structure. The tetragonal phase has a cell like the fluorite's, and its fourfold axis is that of its largest shift, which is usually a. d33f is along the normal of the film, with the plane across it clamped. A mean is a third of the trace. Stiffnesses are the slopes of the stress in the strained state, and C13 is that of σ3. The effective polar frequency is that at which one vibration with all the Born charges' strength would give the ions' part of the permittivity. The shifts are means along axis 3, for a field or a strain along it, and linearity is tested only there. Coordinations are Hoppe's effective ones.", "known_errors": ["Mean errors of r²SCAN+rVV10 against measurements at room temperature, with marks that were set beforehand: monoclinic and polar fluorites' static permittivity, 17% on 4 values (mark 25%); bulk yttria-stabilised zirconia's static permittivity, 21% on 4 values (mark 20%) and 44% on 1 change with doping, which misses; doped tetragonal and cubic films' static permittivity, 41% on 6 values (mark 25%), which misses; yttria-stabilised zirconia's optical permittivity, 9% on 1 value (mark 10%).", "For HfO2 and its alloys alone, the sizes were off by these amounts: static permittivity −31 to +145% (8 values).", "For ZrO2 and its alloys alone, the sizes were off by these amounts: static permittivity −11 to +27% (6 values); optical permittivity +9% (1 value).", "Laboratories differ by up to about half on these permittivities. Stiffnesses, piezoelectric constants, strained films and uncompensated vacancies weren't checked against measurements.", "Against denser k-meshes, in one or two doped cells, the semilocal permittivities, stiffnesses and e33 moved by 0.2% at most, and the shears' e by under 2%, but the one k-point splits tetragonal HfO2's two equal principal values by up to 6%.", "In 16 polar cells VASP, along our DFT code's patterns of shifts, differed on average by 2.9% in the ions' part of ε33, 3.7% in e33 and 0.6% in C33.", "In 3 doped hafnias, the standard deviation between two or three quasi-random arrangements was 0 to 2% in the monoclinic phase's mean static permittivity, 1 to 5% in the polar one's, 18 to 39% in the tetragonal one's and 7 to 43% in e33.", "In 5 doped zirconias, the standard deviation between two or three quasi-random arrangements was 0 to 1% in the monoclinic phase's mean static permittivity, 1 to 10% in the polar one's, 2 to 7% in the tetragonal one's and 3 to 32% in e33."], "doubts": ["Some of these results are doubtful; see the notes after them."], "phases": {"polar orthorhombic (Pca2₁)": {"mean_static_permittivity": {"r²SCAN+rVV10": 20.7, "r²SCAN": 21.2, "PBEsol": 22.0, "LDA": 21.1}, "static_permittivity_normal_to_the_film": {"r²SCAN+rVV10": 22.1, "r²SCAN": 22.6, "PBEsol": 23.1, "LDA": 22.0}, "static_permittivity_11_22_33": {"r²SCAN+rVV10": [18.4, 21.7, 22.1], "r²SCAN": [18.8, 22.3, 22.6], "PBEsol": [19.5, 23.4, 23.1], "LDA": [18.7, 22.6, 22.0]}, "mean_optical_permittivity": {"r²SCAN+rVV10": 4.89, "r²SCAN": 4.87, "PBEsol": 5.33, "LDA": 5.35}, "e33_C_per_m2": {"r²SCAN+rVV10": -0.91, "r²SCAN": -0.74, "PBEsol": -0.84, "LDA": -1.03}, "e31_C_per_m2": {"r²SCAN+rVV10": -0.88, "r²SCAN": -1.0, "PBEsol": -0.84, "LDA": -0.71}, "e32_C_per_m2": {"r²SCAN+rVV10": -1.47, "r²SCAN": -1.43, "PBEsol": -1.41, "LDA": -1.41}, "e15_C_per_m2": {"r²SCAN+rVV10": 0.0, "r²SCAN": -0.03, "PBEsol": 0.02, "LDA": 0.06}, "e24_C_per_m2": {"r²SCAN+rVV10": 0.78, "r²SCAN": 0.78, "PBEsol": 0.83, "LDA": 0.86}, "d33f_pm_per_V": {"r²SCAN+rVV10": -2.15, "r²SCAN": -1.72, "PBEsol": -2.05, "LDA": -2.4}, "C11_C22_C33_GPa": {"r²SCAN+rVV10": [463, 417, 431], "r²SCAN": [450, 418, 433], "PBEsol": [441, 400, 415], "LDA": [471, 418, 433]}, "C23_C13_C12_GPa": {"r²SCAN+rVV10": [158, 149, 204], "r²SCAN": [156, 142, 196], "PBEsol": [153, 146, 197], "LDA": [163, 162, 215]}, "C44_C55_C66_GPa": {"r²SCAN+rVV10": [99, 105, 152], "r²SCAN": [98, 100, 148], "PBEsol": [91, 97, 143], "LDA": [96, 104, 151]}, "gap_eV": {"r²SCAN+rVV10": 2.48, "r²SCAN": 2.44, "PBEsol": 2.18, "LDA": 2.23, "HSE06": 4.15}, "lattice_constants_A": {"r²SCAN+rVV10": [5.147, 4.945, 5.143], "r²SCAN": [5.163, 4.957, 5.157], "PBEsol": [5.142, 4.944, 5.143], "LDA": [5.096, 4.906, 5.102]}, "what_explains_them_in_r²SCAN+rVV10": {"angles_deg": [89.6, 90.0, 90.0], "volume_per_cation_site_A3": 32.73, "density_g_per_cm3": 10.559, "by_element": {"Ce": {"coordination": 6.7, "bond_A": 2.243, "bader_charge_e": 2.41, "mean_born_charge_e": 5.49, "shift_against_O_pm_per_MV_per_cm": 0.95, "shift_against_O_pm_per_percent_of_strain": -1.36}, "Hf": {"coordination": 6.8, "bond_A": 2.118, "bader_charge_e": 2.73, "mean_born_charge_e": 5.24, "shift_against_O_pm_per_MV_per_cm": 0.67, "shift_against_O_pm_per_percent_of_strain": -0.77}, "O": {"coordination": 3.4, "bond_A": 2.121, "bader_charge_e": -1.35, "mean_born_charge_e": -2.63}}, "mean_stress_in_the_plane_GPa": -10.2, "anions'_mean_polar_shift_A": 0.291, "effective_polar_frequency_per_cm": 321, "ions'_part_of_the_permittivity_33": {"linear": 17.3, "between fields of ±1 MV/cm": 17.3}, "with_the_ions_clamped": {"e33_C_per_m2": 0.67, "C33_GPa": 464}, "ions'_part_of_e33_C_per_m2": {"linear": -1.58, "between strains of ±0.5%": -1.59}}}, "tetragonal (P4₂/nmc)": {"orientation": "It has its fourfold axis along the film's normal.", "mean_static_permittivity": {"r²SCAN+rVV10": 65.9, "r²SCAN": 108.6, "PBEsol": 66.9, "LDA": 45.4}, "static_permittivity_normal_to_the_film": {"r²SCAN+rVV10": 18.1, "r²SCAN": 18.1, "PBEsol": 19.5, "LDA": 20.0}, "static_permittivity's_principal_values": {"r²SCAN+rVV10": [18.1, 75.5, 104.0], "r²SCAN": [18.1, 109.7, 198.0], "PBEsol": [19.5, 76.4, 104.8], "LDA": [20.0, 54.6, 61.7]}, "mean_optical_permittivity": {"r²SCAN+rVV10": 4.92, "r²SCAN": 4.89, "PBEsol": 5.38, "LDA": 5.42}, "gap_eV": {"r²SCAN+rVV10": 2.65, "r²SCAN": 2.6, "PBEsol": 2.33, "LDA": 2.41, "HSE06": 4.17}, "lattice_constants_A": {"r²SCAN+rVV10": [5.147, 4.945, 5.212], "r²SCAN": [5.163, 4.957, 5.241], "PBEsol": [5.142, 4.944, 5.199], "LDA": [5.096, 4.906, 5.131]}, "share_of_Hf_and_Zr_with_eight_bonds_of_those_that_vacancies_allow": {"r²SCAN+rVV10": 1.0, "r²SCAN": 1.0, "PBEsol": 1.0, "LDA": 1.0}, "what_explains_them_in_r²SCAN+rVV10": {"volume_per_cation_site_A3": 33.16, "density_g_per_cm3": 10.42, "by_element": {"Ce": {"coordination": 7.5, "bond_A": 2.287, "bader_charge_e": 2.42, "mean_born_charge_e": 5.36, "shift_against_O_pm_per_MV_per_cm": 0.47}, "Hf": {"coordination": 6.6, "bond_A": 2.134, "bader_charge_e": 2.74, "mean_born_charge_e": 5.31, "shift_against_O_pm_per_MV_per_cm": 0.51}, "O": {"coordination": 3.3, "bond_A": 2.143, "bader_charge_e": -1.36, "mean_born_charge_e": -2.65}}, "mean_stress_in_the_plane_GPa": -3.2, "anions'_mean_tetragonal_shift_along_a_b_c_A": [0.05, 0.0, 0.26], "effective_polar_frequency_per_cm": 162, "ions'_part_of_the_permittivity_33": {"linear": 13.4, "between fields of ±1 MV/cm": 13.5}}}, "monoclinic (P2₁/c)": {"orientation": "It has its long axis (when stress-free) along the film's normal and its twofold axis in the film's plane.", "mean_static_permittivity": {"r²SCAN+rVV10": 17.4, "r²SCAN": 17.8, "PBEsol": 18.3, "LDA": 17.6}, "static_permittivity_normal_to_the_film": {"r²SCAN+rVV10": 15.3, "r²SCAN": 15.5, "PBEsol": 15.9, "LDA": 15.2}, "static_permittivity's_principal_values": {"r²SCAN+rVV10": [14.8, 18.2, 19.3], "r²SCAN": [15.1, 18.7, 19.6], "PBEsol": [15.5, 19.1, 20.4], "LDA": [14.9, 18.2, 19.6]}, "mean_optical_permittivity": {"r²SCAN+rVV10": 4.74, "r²SCAN": 4.71, "PBEsol": 5.14, "LDA": 5.18}, "gap_eV": {"r²SCAN+rVV10": 2.65, "r²SCAN": 2.6, "PBEsol": 2.34, "LDA": 2.4, "HSE06": 4.32}, "lattice_constants_A": {"r²SCAN+rVV10": [5.147, 4.945, 5.359], "r²SCAN": [5.163, 4.957, 5.396], "PBEsol": [5.142, 4.944, 5.376], "LDA": [5.096, 4.906, 5.324]}, "what_explains_them_in_r²SCAN+rVV10": {"angles_deg": [97.9, 90.0, 90.0], "volume_per_cation_site_A3": 33.78, "density_g_per_cm3": 10.229, "by_element": {"Ce": {"coordination": 6.6, "bond_A": 2.226, "bader_charge_e": 2.4, "mean_born_charge_e": 5.51, "shift_against_O_pm_per_MV_per_cm": 0.57}, "Hf": {"coordination": 6.7, "bond_A": 2.11, "bader_charge_e": 2.71, "mean_born_charge_e": 5.18, "shift_against_O_pm_per_MV_per_cm": 0.41}, "O": {"coordination": 3.4, "bond_A": 2.115, "bader_charge_e": -1.35, "mean_born_charge_e": -2.6}}, "mean_stress_in_the_plane_GPa": -10.0, "effective_polar_frequency_per_cm": 355, "ions'_part_of_the_permittivity_33": {"linear": 10.7, "between fields of ±1 MV/cm": 10.7}}}}, "changes": {"from": "HfO2 with Ce on 6.25% of the cation sites, as a (001) film at 0% biaxial strain", "the polar phase's static permittivity normal to the film": {"r²SCAN+rVV10": -0.8, "r²SCAN": -1.0, "PBEsol": -0.8, "LDA": -0.6, "methods_agree_on_the_sign": "yes"}, "the polar phase's e33, in C/m²": {"r²SCAN+rVV10": 0.57, "r²SCAN": 0.61, "PBEsol": 0.57, "LDA": 0.52, "methods_agree_on_the_sign": "yes"}, "the polar phase's d33 with its plane clamped, in pm/V": {"r²SCAN+rVV10": 1.62, "r²SCAN": 1.68, "PBEsol": 1.68, "LDA": 1.58, "methods_agree_on_the_sign": "yes"}, "the monoclinic phase's static permittivity normal to the film, with its long axis (when stress-free) along the film's normal and its twofold axis in the film's plane": {"r²SCAN+rVV10": -0.2, "r²SCAN": -0.4, "PBEsol": -0.3, "LDA": -0.2, "methods_agree_on_the_sign": "too close to tell"}}, "r²SCAN+rVV10_structure_of_the_polar_phase": {"cell_A": [[10.293, 0.0, 0.0], [0.0, 9.89, 0.0], [-0.003, 0.068, 10.287]], "fractional_positions": {"Ce": "0.9893 0.0000 0.9931; 0.7598 0.4975 0.7442", "Hf": "0.9837 0.9890 0.5005; 0.0183 0.7576 0.7481; 0.0177 0.7587 0.2490; 0.9839 0.4887 0.0022; 0.9863 0.4888 0.4957; 0.0177 0.2618 0.7482; 0.0168 0.2616 0.2545; 0.7624 0.9886 0.7455; 0.7676 0.9891 0.2520; 0.7329 0.7628 0.0053; 0.7326 0.7608 0.4973; 0.7669 0.4909 0.2498; 0.7314 0.2615 0.0011; 0.7328 0.2546 0.4965; 0.4823 0.9915 0.0022; 0.4819 0.9884 0.5002; 0.5142 0.7616 0.7537; 0.5161 0.7596 0.2500; 0.4839 0.4911 0.0017; 0.4835 0.4885 0.5000; 0.5149 0.2547 0.7504; 0.5169 0.2586 0.2503; 0.2660 0.9891 0.7502; 0.2667 0.9903 0.2515; 0.2352 0.7555 0.0006; 0.2327 0.7579 0.5001; 0.2680 0.4892 0.7500; 0.2681 0.4907 0.2524; 0.2353 0.2639 0.0032; 0.2344 0.2573 0.5003", "O": "0.8659 0.8505 0.8709; 0.8791 0.8474 0.6237; 0.8712 0.8510 0.3756; 0.8763 0.8484 0.1298; 0.9403 0.5882 0.8213; 0.8195 0.5868 0.5476; 0.9392 0.5834 0.3102; 0.8134 0.5857 0.0639; 0.8763 0.3426 0.8797; 0.8829 0.3480 0.6190; 0.8690 0.3521 0.3745; 0.8801 0.3533 0.1276; 0.9319 0.0847 0.7928; 0.8106 0.0800 0.5580; 0.9362 0.0868 0.3168; 0.8097 0.0915 0.0735; 0.6172 0.9015 0.8769; 0.6275 0.8924 0.6248; 0.6186 0.8957 0.3762; 0.6293 0.8995 0.1274; 0.6804 0.6713 0.8290; 0.5736 0.6515 0.5800; 0.6855 0.6632 0.3164; 0.5646 0.6623 0.0710; 0.6116 0.3889 0.8791; 0.6254 0.3852 0.6185; 0.6195 0.3963 0.3735; 0.6306 0.3977 0.1258; 0.6850 0.1608 0.8175; 0.5651 0.1550 0.5700; 0.6840 0.1609 0.3172; 0.5622 0.1631 0.0686; 0.3695 0.8523 0.8760; 0.3797 0.8503 0.6252; 0.3687 0.8515 0.3754; 0.3824 0.8530 0.1252; 0.4366 0.5864 0.8199; 0.3177 0.5871 0.5677; 0.4361 0.5882 0.3205; 0.3165 0.5870 0.0707; 0.3677 0.3514 0.8747; 0.3804 0.3505 0.6251; 0.3703 0.3516 0.3754; 0.3813 0.3534 0.1262; 0.4310 0.0869 0.8192; 0.3150 0.0865 0.5707; 0.4351 0.0870 0.3196; 0.3126 0.0881 0.0694; 0.1249 0.8872 0.8689; 0.1305 0.8959 0.6236; 0.1191 0.8960 0.3756; 0.1383 0.8892 0.1290; 0.1878 0.6587 0.8169; 0.0665 0.6588 0.5692; 0.1853 0.6600 0.3207; 0.0646 0.6627 0.0657; 0.1216 0.3967 0.8761; 0.1323 0.3949 0.6256; 0.1221 0.3959 0.3761; 0.1319 0.4023 0.1277; 0.1762 0.1530 0.8298; 0.0660 0.1613 0.5657; 0.1859 0.1612 0.3203; 0.0681 0.1739 0.0784"}}, "notes_on_the_results": {"doubts": ["The methods disagree widely on the tetragonal phase's mean static permittivity: from 45.4 to 108.6."]}, "run_times": ["one phase's search with PET-MAD, and its r²SCAN+rVV10 relaxations in our DFT code, 6 runs (96 atoms): 307 to 519 s each on 4 vCPUs (AMD EPYC).", "one phase's r²SCAN+rVV10 relaxations in our DFT code as a clamped film, with starts and steps from PET-MAD, 3 runs (96 atoms): 131 to 574 s each on 8 vCPUs (AMD EPYC).", "r²SCAN+rVV10 relaxations and responses to fields and strains, for 3 phases, in our DFT code (96 atoms): 3,601 s on 16 vCPUs (AMD EPYC).", "the phases relaxed again in r²SCAN, in our DFT code, with steps from PET-MAD (96 atoms): 267 s on 8 vCPUs (AMD EPYC).", "r²SCAN relaxations and responses to fields and strains, for 3 phases, in our DFT code (96 atoms): 3,141 s on 16 vCPUs (Intel Xeon).", "the phases relaxed again in PBEsol, in our DFT code, with steps from PET-MAD (96 atoms): 220 s on 8 vCPUs (AMD EPYC).", "PBEsol relaxations and responses to fields and strains, for 3 phases, in our DFT code (96 atoms): 2,018 s on 16 vCPUs (AMD EPYC).", "the phases relaxed again in LDA, in our DFT code, with steps from PET-MAD (96 atoms): 149 s on 8 vCPUs (AMD EPYC).", "LDA relaxations and responses to fields and strains, for 3 phases, in our DFT code (96 atoms): 1,591 s on 16 vCPUs (AMD EPYC).", "HSE06 single points in our DFT code, with a search for lower electronic states (96 atoms): 39 s on one H200."]}